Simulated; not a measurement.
{"formula": "Y3MgIn", "space_group": "Cmcm", "property": "orbital make-up of the electronic states", "method": {"name": "r²SCAN, with Löwdin's projections of the states", "program": "our DFT code", "known_error": "In our tests on 61 crystals, our DFT code and VASP agreed within 0.05 eV on a centre and 1 point on a share nine times in ten, but another choice of orbitals often changes a share by 10 to 60% of itself, and typically moves a centre by 0.1 eV, or by 0.3 for an early metal's d and 0.7 for a metal's p."}, "notes": ["Our DFT code projects the states on free atoms' orbitals, made orthogonal by Löwdin's method, and our own script averages over energy, so counts and shares are approximate.", "A shell's centre is the mean energy of the middle 80% of its filled states, over all its element's atoms, and its marks are the means around their 10% and 90% points. Its count includes its share of the bonds, so a formally empty shell has one too.", "Energies are from the Fermi level, and states are counted down to −17 eV. A shell may have gaps between its marks, so its centre is a mean and needn't be a level. Weight in a distant band can pull a mark far out, and the centre too.", "Densities of states are of both spins, and are converged to about 5%, except beside narrow peaks and in dips. Those at the Fermi level are averaged over about 0.1 eV, so beside a steep edge they take in its tail.", "The rest of the states lies in shells that aren't named, such as most elements' outer s, or in no orbital, as between the atoms. Most metals' empty p shells aren't projected on, so their neighbours' counts and shares take in part of that weight.", "The d shell of Y is wide enough to take in part of the neighbours' states, so its weight in the filled states and at the Fermi level can be too high.", "These states are calculated without spin–orbit coupling, which would split In 5p.", "The remaining notes are on the crystal's structure and ground state.", "r²SCAN can give a metal moments that are too large, or that the real one lacks, and can choose the wrong order."], "caution": "The crystal's structure or ground state is in some doubt; see the notes after the results.", "structure": {"cell": {"a": 5.299, "b": 20.106, "c": 5.3}, "sites": [["Y", "4c", 0, 0.0592, 0.25], ["Y", "4c", 0, 0.2503, 0.25], ["Y", "4c", 0, 0.4409, 0.25], ["Mg", "4c", 0, 0.8463, 0.25], ["In", "4c", 0, 0.6556, 0.25]], "relaxed_in": "r²SCAN", "starting_structure": "a calculated one from the Alexandria database"}, "values": {"filled_shells": {"Y 4d": {"electrons_per_atom": 2.2, "centre_eV": -1.3, "lower_mark_eV": -3.6, "upper_mark_eV": -0.3}, "In 5s": {"electrons_per_atom": 1.2, "centre_eV": -5.76, "lower_mark_eV": -6.5, "upper_mark_eV": -3.6}, "In 5p": {"electrons_per_atom": 2.8, "centre_eV": -1.85, "lower_mark_eV": -3.7, "upper_mark_eV": -0.6}}, "states_at_the_fermi_level_per_eV_per_atom": 0.6, "mean_states_per_eV_per_atom_in_ranges_from_the_fermi_level": {"−1.5 to 0 eV": 0.83, "−0.3 to 0 eV": 0.61, "0 to 0.3 eV": 0.62, "0 to 1.5 eV": 0.85}, "shares_at_the_fermi_level_percent": {"Y 4d": 81, "In 5p": 4, "the rest": 14}, "states_at_the_fermi_level_per_eV_per_atom_of_its_element": {"Y 4d": 0.81, "In 5s": 0.008, "In 5p": 0.11}}, "ground_state": {"method": "r²SCAN", "program": "our DFT code", "energy_above_hull_meV_per_atom": 10, "magnetic_order": "ferromagnetic", "kind_of_order_is_decided_in_this_method": false}, "notes_on_the_results": {"notes": ["Within 1.5 eV of the Fermi level the density of states, per eV and atom and averaged over about 0.1 eV, is highest (1.50) at the upper end of that range. Within 1.5 eV of the Fermi level it is lowest (0.56) at +0.40 eV.", "The remaining notes are on the crystal's structure and ground state.", "The magnetic order is undecided, since the lowest states are too close to rank with confidence."]}, "run_times": {"this_property": ["Our DFT code, r²SCAN single point with density of states (10 atoms, 7×7×7 k-mesh, 13×13×13 k-mesh for the density of states, spin-polarised): 62 s on 16 vCPUs (AMD EPYC)."]}}